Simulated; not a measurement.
{"formula": "K4PaPu3Te8", "space_group": "R-3m", "property": "magnetic ground state among collinear orders", "method": {"name": "r²SCAN+rVV10", "program": "dft", "known_error": "On compounds of Ce, Yb and the actinides in our tests, it told rightly whether a magnet has a net moment or is an antiferromagnet in 29 of 41, and gave moments to 30 of 43 that have no magnetic order."}, "notes": ["The moments are spins alone, and a site's is that within a sphere whose radius is about 0.4 of its atom's shortest bond.", "A label such as Te1 counts that element's sites, in the structure's order.", "The values with spin–orbit coupling rest on a further run, with no atom moved and the spins started along c. All the others leave it out. A small change in an actinide's spin doesn't show that the coupling matters little.", "The polarisation is averaged over about 0.1 eV.", "Few compounds of Pa have been made, so a missing competing phase is likelier than usual.", "A partly filled 5f shell has several states in r²SCAN, and a calculation can end in one that is up to 0.1 eV per atom above the lowest, with another gap and another ranking of the magnetic orders. In our tests, r²SCAN's volumes for metals with moments on uranium, plutonium or americium ran from 6% too small to 15% too large.", "The moments on protactinium and plutonium are the spins alone, without the orbital moment, which opposes the spin and is usually as large or larger. The real moments on protactinium and plutonium, and their order, may be quite different, and in many such metals they vanish. With five 5f electrons plutonium's real moment is about 1 μB at most, and with six it is zero, so a larger spin here doesn't mean a larger real moment.", "r²SCAN+rVV10 can give a metal moments that are too large, or that the real one lacks, and can choose the wrong order."], "caution": "Some of these results are doubtful; see the notes after them.", "structure": {"cell": {"a": 9.174, "c": 24.176}, "sites": [["K", "3a", 0, 0, 0], ["K", "9e", 0.5, 0, 0], ["Pa", "3b", 0, 0, 0.5], ["Pu", "9d", 0.5, 0, 0.5], ["Te", "6c", 0, 0, 0.239], ["Te", "18h", 0.1629, 0.8371, 0.5716]], "relaxed_in": "r²SCAN+rVV10", "starting_structure": "a calculated one from the Alexandria database"}, "values": {"magnetic_order": "ferromagnetic", "kind_of_order_is_decided_in_this_method": false, "net_moment_μB_per_formula_unit": 17.0, "magnetisation_T": 0.34, "site_moments_μB": {"Pa": 1.16, "Pu": 5.16, "Te1": -0.08, "Te2": -0.06}, "spin_polarisation_at_fermi_level_percent": 100, "whole_band_gap_of_the_insulating_spin_eV": 2.28, "with_spin_orbit": {"sizes_of_spin_moments_μB": {"Pa": 1.07, "Pu": 4.97}, "net_spin_moment_μB_per_formula_unit": 16.48}, "without_it_on_the_same_k_points": {"sizes_of_spin_moments_μB": {"Pa": 1.16, "Pu": 5.16}, "net_spin_moment_μB_per_formula_unit": 17.0}, "list_of_orders": [{"order": "parallel spins with another filling of the orbitals", "energy_meV_per_magnetic_atom": -68}, {"order": "spins opposed in 1/3 of the Pa–Pu pairs at 4.59 Å and 2/3 at 8.48 Å", "energy_meV_per_magnetic_atom": -38}, {"order": "spins opposed in half of the Pa–Pu pairs at 4.59 Å and half at 8.48 Å", "energy_meV_per_magnetic_atom": -36}, {"order": "spins opposed in 1/3 of the Pa–Pu pairs at 4.59 Å and 1/3 at 8.48 Å", "energy_meV_per_magnetic_atom": -22}, {"order": "parallel spins", "energy_meV_per_magnetic_atom": 0}]}, "ground_state": {"method": "r²SCAN+rVV10", "program": "dft", "energy_above_hull_meV_per_atom": 0}, "notes_on_the_results": {"notes": ["By their coarse meshes of k-points, the list's energies can be several meV off.", "The magnetic order is undecided, since the states that were compared may fill their orbitals differently. The values are for the one that ends lowest.", "This is the lowest state found from eight collinear starts. The list's distances and energies, per Pa or Pu atom, are from rougher runs with fewer k-points, on the structure relaxed from parallel spins. With the two compared states relaxed and with the full k-points, the best other state (spins opposed in half of the pairs at 4.59 Å and half at 8.48 Å) lies 22 meV per Pa or Pu atom higher. The list leaves out further states, from +0.1 up.", "The rougher runs and the final ones disagree by far more than their k-points explain, so they probably reached different fillings of the orbitals. So the differences from parallel spins in the list aren't couplings of the spins, and the order is in doubt.", "The ground state's Fermi level lies less than 0.1 eV above a gap of about 0.5 eV, with 1 electron between them for every 16 atoms. It is a half-metal, with its gap in the minority spin. DFT can miss strong correlation in the 5f bands of protactinium and plutonium, so the real states at the Fermi level may be quite different."]}}